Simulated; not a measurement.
{"formula": "RbLiCrO4", "space_group": "P6_3", "property": "electronic permittivity and Born charges", "method": {"name": "HSE06 perturbation theory, with the ions held, on the structure from r²SCAN", "program": "dft", "known_error": "In our tests of HSE06 on 19 crystals without moments, the electronic permittivity was typically 2% from the measured one, and at worst 35% too low."}, "notes": ["The indices and the reflectance, at normal incidence, hold well below the gap and above the vibrations, and the polarisability is by Clausius and Mossotti's relation. A single permittivity is a mean over directions, and the single index and the reflectance follow from the mean electronic permittivity. The principal indices are listed lowest first, and the birefringence is their spread.", "Tensors have x along a and y in the plane of a and b, and a Born tensor is that of the atom at its site's listed position, with a row for each direction of the field. An element's sites are numbered in the structure's order.", "The structure's stability wasn't tested in HSE06.", "The remaining notes are on the crystal's structure and ground state.", "In a chromate or an alkali metal's vanadate, the gap in r²SCAN can be too wide, as four were by 15 to 23% in our tests."], "structure": {"cell": {"a": 5.363, "c": 9.194}, "sites": [["Rb", "2a", 0, 0, 0], ["Li", "2b", "1/3", "2/3", 0.1846], ["Cr", "2b", "1/3", "2/3", 0.7965], ["O", "2b", "1/3", "2/3", 0.9751], ["O", "6c", 0.0371, 0.384, 0.7396]], "relaxed_in": "r²SCAN", "starting_structure": "a calculated one from the Materials Project"}, "values": {"electronic_permittivity": 2.63, "refractive_index": 1.62, "principal_refractive_indices": [1.62, 1.62, 1.623], "birefringence": 0.003, "reflectance_below_the_gap": 0.056, "electronic_polarisability_Å3_per_formula_unit": 9.62, "electronic_permittivity_tensor": [[2.62, 0, 0], [0, 2.62, 0], [0, 0, 2.63]], "born_charges_e": [{"site": "Rb", "mean": 1.27, "tensor": [[1.24, 0.11, 0], [-0.11, 1.24, 0], [0, 0, 1.33]]}, {"site": "Li", "mean": 1.3, "tensor": [[1.27, -0.31, 0], [0.31, 1.27, 0], [0, 0, 1.36]]}, {"site": "Cr", "mean": 3.12, "tensor": [[3.16, 0.01, 0], [-0.01, 3.16, 0], [0, 0, 3.05]]}, {"site": "O1", "mean": -1.45, "tensor": [[-0.69, 0.03, 0], [-0.03, -0.69, 0], [0, 0, -2.97]]}, {"site": "O2", "mean": -1.42, "tensor": [[-1.29, -0.84, -0.4], [-0.94, -2.03, -0.58], [-0.46, -0.57, -0.92]]}]}, "ground_state": {"method": "r²SCAN", "program": "dft", "energy_above_hull_meV_per_atom": 0, "magnetic_order": "none"}, "run_times": {"this_property": ["HSE06 single point (14 atoms, 18 k-points): 10 s on 16 vCPUs (Intel Xeon).", "HSE06 DFPT permittivity and Born charges with their ground state (14 atoms, 18 k-points, further k-points of its own for the field's response): 32 s on 16 vCPUs (Intel Xeon).", "Together these used 11 vCPU-minutes."]}}